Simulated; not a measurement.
{"formula": "BaIrO3", "space_group": "C2/c", "property": "orbital make-up of the electronic states", "method": {"name": "r²SCAN, with Löwdin's projections of the states", "program": "our DFT code", "known_error": "In our tests on 61 crystals, our DFT code and VASP agreed within 0.05 eV on a centre and 1 point on a share nine times in ten, but another choice of orbitals often changes a share by 10 to 60% of itself, and typically moves a centre by 0.1 eV, or by 0.3 for an early metal's d and 0.7 for a metal's p."}, "notes": ["Our DFT code projects the states on free atoms' orbitals, made orthogonal by Löwdin's method, and our own script averages over energy, so counts and shares are approximate.", "A shell's centre is the mean energy of the middle 80% of its filled states, over all its element's atoms, and its marks are the means around their 10% and 90% points. Its count includes its share of the bonds, so a formally empty shell has one too.", "What a shell has below the lowest energy that is counted, as in the 2s bands of N, O and F, is left out, so its count can be short.", "Energies are from the Fermi level, and states are counted down to −12 eV, or −17 for Ba 5p. A shell may have gaps between its marks, so its centre is a mean and needn't be a level. Weight in a distant band can pull a mark far out, and the centre too.", "Densities of states are of both spins, and are converged to about 5%, except beside narrow peaks and in dips. Those at the Fermi level are averaged over about 0.1 eV, so beside a steep edge they take in its tail.", "The rest of the states lies in shells that aren't named, such as most elements' outer s, or in no orbital, as between the atoms. Most metals' empty p shells aren't projected on, so their neighbours' counts and shares take in part of that weight.", "The empty d shell of Ba is projected on for the shares, and not for the counts.", "The d shell of Ba is wide enough to take in part of the neighbours' states, so its weight at the Fermi level can be too high.", "These states are calculated without spin–orbit coupling, which would split Ba 5p and Ir 5d.", "The remaining notes are on the crystal's structure and ground state.", "The measured crystal that matches it was made under high pressure, and may be only metastable at normal pressure.", "A real form can lie above another if it is made at high pressure or temperature. DFT can also misrank two forms, as r²SCAN puts rutile above anatase, and hcp Co above bcc.", "Without a U, r²SCAN can turn an insulating oxide or halide with moments into a metal.", "The magnetic orders were compared without spin–orbit coupling, which is strong on Ir, and can change which is lowest.", "r²SCAN can give a metal moments that are too large, or that the real one lacks, and can choose the wrong order."], "caution": "The crystal's structure or ground state is in some doubt; see the notes after the results.", "structure": {"cell": {"a": 5.759, "b": 9.905, "c": 14.414, "beta": 91.91}, "sites": [["Ba", "4e", 0, 0.0038, 0.25], ["Ba", "8f", 0.0097, 0.3336, 0.5937], ["Ir", "4a", 0, 0, 0], ["Ir", "8f", 0.0102, 0.3349, 0.1546], ["O", "4e", 0, 0.4858, 0.25], ["O", "8f", 0.0459, 0.1548, 0.0874], ["O", "8f", 0.2021, 0.0892, 0.9079], ["O", "8f", 0.2196, 0.4097, 0.4429], ["O", "8f", 0.2765, 0.2367, 0.7425]], "relaxed_in": "r²SCAN", "starting_structure": "a measured one from the Crystallography Open Database"}, "values": {"filled_shells": {"Ba 5p": {"electrons_per_atom": 5.9, "centre_eV": -12.08, "lower_mark_eV": -12.4, "upper_mark_eV": -10.4}, "Ir 5d": {"electrons_per_atom": 6.7, "centre_eV": -3.74, "lower_mark_eV": -7.2, "upper_mark_eV": -0.4}, "O 2p": {"electrons_per_atom": 5.0, "centre_eV": -4.23, "lower_mark_eV": -7.1, "upper_mark_eV": -1.4}}, "states_at_the_fermi_level_per_eV_per_atom": 0.4, "mean_states_per_eV_per_atom_in_ranges_from_the_fermi_level": {"−1.5 to 0 eV": 0.53, "−0.3 to 0 eV": 0.57, "0 to 0.3 eV": 0.34, "0 to 1.5 eV": 0.15}, "shares_at_the_fermi_level_percent": {"Ir 5d": 58, "O 2p": 37, "Ba 5d": 3, "the rest": 2}, "states_at_the_fermi_level_per_eV_per_atom_of_its_element": {"Ba 5d": 0.05, "Ir 5d": 1.15, "O 2p": 0.24}}, "ground_state": {"method": "r²SCAN", "program": "our DFT code", "energy_above_hull_meV_per_atom": 36, "magnetic_order": "ferromagnetic"}, "notes_on_the_results": {"notes": ["Within 1.5 eV of the Fermi level the density of states, per eV and atom and averaged over about 0.1 eV, is highest (0.72) at −0.50 eV. It stays above half of that from −1.28 to +0.08 eV. Unaveraged, it is under 0.002, as in a gap or a very light band, from about +0.83 to +1.33 eV.", "The remaining notes are on the crystal's structure and ground state.", "The crystal lies 36 meV per atom above another structure of this formula, one from our own calculations in space group Pnma.", "Spin–orbit coupling takes the ground state's density of states at the Fermi level from 0.40 to 0.49 per eV per atom.", "Spin–orbit coupling takes the ground state's largest spin moment from 0.64 to 0.29 μB."]}, "run_times": {"this_property": ["Our DFT code, r²SCAN single point with density of states, 2 runs (30 atoms, 147 k-points, 845-point k-mesh for the density of states, spin-polarised): 6.7 to 8.7 min each on 16 vCPUs (Intel Xeon).", "Of these, the runs added for the analysis of the shells (methods run: r²SCAN) used 2.3 vCPU-hours.", "Of these, the runs added for the analysis of the Fermi level (methods run: r²SCAN) used 1.8 vCPU-hours.", "A calculation may also rest on runs that weren't added for it."]}}